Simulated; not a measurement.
{"formula": "VAs", "space_group": "Cmcm", "property": "surface energy and work function", "of": {"face": "(0 1 0)", "termination": "As, with 2 V at 1.02 Å beneath it as cut"}, "method": {"name": "r²SCAN on a slab", "program": "dft", "known_error": "In our r²SCAN tests on four faces of Fe and Ni, work functions were 0.25 to 1.0 eV too low, and Fe's mean surface energy matched measurement; other magnets' are untested."}, "notes": ["Those differ slightly, which adds to the error of any difference between the runs, and can by itself fail a check.", "The slab was started in the crystal's magnetic order, and no other was tried at the face.", "The surface stress is rough: in our test on one face of a metal, it went from 0.8 to 1.9 N/m with the mesh and the thickness.", "The moments are sizes, for each element's outermost atoms, however deep those lie. Each is within a sphere whose radius is about 0.4 of its atom's shortest bond, so a change in that bond at the face changes the value by that alone.", "The cut breaks 18.7 V–As (2.56 Å) bonds per nm², for the two new faces together.", "The slab is bare and stoichiometric. A learned potential (PET-OMat) chose its cut and starting positions, from which r²SCAN relaxed it. A reconstruction may have been missed, and no other thickness was tried.", "The remaining notes are on the crystal's structure and ground state.", "A non-collinear magnetic order, of which none was calculated, may be lower.", "r²SCAN can give a metal moments that are too large, or that the real one lacks, and can choose the wrong order.", "r²SCAN's large moments on V made several metals' volumes over 5% too large in our tests."], "caution": "The crystal's structure or ground state is in some doubt; see the notes after the results.", "values": {"surface_energy_J_per_m2": 1.33, "work_function_eV": 5.05, "tensile_surface_stress_averaged_over_directions_N_per_m": 0.5, "outer_atoms_move_out_from_slab_middle_A": {"As": 0.02}, "moment_within_spheres_of_topmost_atoms_μB": {"V": 1.69}, "their_moment_within_spheres_in_the_crystal_μB": {"V": 1.56}}, "structure": {"cell": {"a": 3.453, "b": 6.127, "c": 6.186}, "sites": [["V", "4a", 0, 0, 0], ["As", "4c", 0, 0.3328, 0.25]], "relaxed_in": "r²SCAN", "starting_structure": "a calculated one from the Materials Project", "slab": {"atoms": 16, "thickness_A": 12.3, "surface_cell": {"a": 3.45, "b": 6.19, "gamma": 90.0}}}, "ground_state": {"method": "r²SCAN", "program": "dft", "energy_above_hull_meV_per_atom": 0, "magnetic_order": "antiferromagnetic"}, "notes_on_the_results": {"notes": ["The remaining notes are on the crystal's structure and ground state.", "The crystal's relaxation moved far from the starting structure.", "The crystal's relaxation began in space group Pnma with 8 atoms in the primitive cell, and ended within 0.03 Å of the higher symmetry of space group Cmcm."]}, "run_times": {"this_property": ["The learned potential PET-OMat, first guess at the structure, which DFT may not use (8 atoms): 11 s on 4 vCPUs (AMD EPYC).", "The learned potential PET-OMat, screening and relaxations of candidate slabs, 3 runs (at most 96 atoms): from 39 s (1 face) to 4.3 min (13 faces) on 16 vCPUs (AMD EPYC), summing to 6.0 min.", "r²SCAN relaxation in a fixed cell (80 atoms, 18 k-points, spin-polarised, cell with vacuum, 8 steps): 2.7 h on 32 vCPUs (AMD EPYC).", "r²SCAN single point (80 atoms, 32 k-points, spin-polarised, cell with vacuum): 5.8 min on 32 vCPUs (AMD EPYC).", "r²SCAN single point, 5 runs (spin-polarised): from 34 s (8 atoms, 1,584 k-points) to 2.6 min (16 atoms, 768 k-points) on 16 vCPUs (AMD EPYC), summing to 7.4 min.", "r²SCAN relaxation in a fixed cell, 2 runs (spin-polarised, cell with vacuum): 40 s (16 atoms, 66 k-points, 4 steps) and 2.5 min (32 atoms, 36 k-points, 5 steps) on 16 vCPUs (AMD EPYC).", "Together these used 95 vCPU-hours.", "These runs were for 3 cuts of its faces together."]}}